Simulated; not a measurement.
{"formula": "La4AlSi3", "space_group": "Pmm2", "property": "surface energy and work function", "of": {"face": "(1 0 0)", "terminations": ["La2AlSi, with La2Si2 at 2.04 Å beneath it as cut", "La2Si2, with La2AlSi at 2.04 Å beneath it as cut"]}, "method": {"name": "r²SCAN on a slab", "program": "dft", "known_error": "In our r²SCAN tests on four faces of Fe and Ni, work functions were 0.25 to 1.0 eV too low, and Fe's mean surface energy matched measurement; other magnets' are untested."}, "notes": ["The slab was started in the crystal's magnetic order, and no other was tried at the face.", "The surface stress is rough: in our test on one face of a metal, it went from 0.8 to 1.9 N/m with the mesh and the thickness.", "The slab's two sides differ, so its energy and stress are their means, and any pair of numbers is in the order of the terminations.", "The slab is bare and stoichiometric. A learned potential (PET-OMat) chose its cut and starting positions, from which r²SCAN relaxed it, with its middle held. A reconstruction may have been missed, and no other thickness was tried.", "The remaining notes are on the crystal's structure and ground state.", "r²SCAN can give a metal moments that are too large, or that the real one lacks, and can choose the wrong order."], "structure": {"cell": {"a": 4.084, "b": 4.577, "c": 11.503}, "sites": [["La", "1a", 0, 0, 0], ["La", "1b", 0, 0.5, 0.4922], ["La", "1c", 0.5, 0, 0.2798], ["La", "1d", 0.5, 0.5, 0.784], ["Al", "1a", 0, 0, 0.701], ["Si", "1b", 0, 0.5, 0.2043], ["Si", "1c", 0.5, 0, 0.5684], ["Si", "1d", 0.5, 0.5, 0.0756]], "relaxed_in": "r²SCAN", "starting_structure": "a calculated one from the Alexandria database", "slab": {"atoms": 24, "thickness_A": 12.3, "surface_cell": {"a": 4.58, "b": 11.5, "gamma": 90.0}}}, "values": {"mean_surface_energy_J_per_m2": 0.93, "work_function_eV": [2.89, 2.69], "mean_tensile_surface_stress_averaged_over_directions_N_per_m": 1.8, "outer_atoms_move_out_from_slab_middle_A": [{"La": 0.02, "Al": 0.06, "Si": -0.14}, {"La": {"least": 0.0, "greatest": 0.21}, "Si": {"least": -0.13, "greatest": 0.01}}]}, "ground_state": {"method": "r²SCAN", "program": "dft", "energy_above_hull_meV_per_atom": 17, "magnetic_order": "ferrimagnetic", "kind_of_order_is_decided_in_this_method": false}, "notes_on_the_results": {"notes": ["The cut breaks 11.4 La–La (3.81 to 3.95 Å), 11.4 La–Si (3.19 Å), 3.8 La–Al (3.21 Å), 1.9 Al–Si (2.55 Å) and 1.9 Si–Si (2.52 Å) bonds per nm², for the two new faces together."]}, "run_times": {"this_property": ["The learned potential PET-OMat, first guess at the structure, which DFT may not use (8 atoms): 12 s on 4 vCPUs (Intel Xeon).", "The learned potential PET-OMat, screening and relaxations of candidate slabs, 3 runs (at most 96 atoms): from 21 s (1 face) to 1.9 min (12 faces) on 16 vCPUs (AMD EPYC), summing to 2.7 min.", "r²SCAN relaxation in a fixed cell, 4 runs (spin-polarised, cell with vacuum): from 32 s (8 atoms, 72 k-points, 5 steps) to 3.6 min (24 atoms, 32 k-points, 5 steps) on 16 vCPUs, summing to 7.8 min.", "r²SCAN single point, 7 runs (spin-polarised): from 30 s (8 atoms, 1,050 k-points) to 3.9 min (24 atoms, 60 k-points, cell with vacuum) on 16 vCPUs, summing to 10 min.", "Together these used 5.5 vCPU-hours.", "These runs were for 4 cuts of its faces together."]}}